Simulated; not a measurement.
{"formula": "Sr2RhSi", "space_group": "R3m", "property": "electric field gradients and quadrupole couplings", "method": {"name": "r²SCAN+rVV10", "program": "dft", "known_error": "In our tests on 74 crystals, 83 quadrupole couplings of various elements lay typically 10% from the measured ones, and within 25% four times in five, though small ones can be far off."}, "notes": ["The gradients are for atoms at rest. Vzz is the tensor's principal value of largest size. A coupling is the size of eQVzz/h, for the isotope's tabulated quadrupole moment Q (Stone, IAEA, INDC(NDS)-0833, 2021). A site's number counts its element's sites in the structure's order."], "caution": "Some of these results are doubtful; see the notes after them.", "structure": {"cell": {"a": 4.162, "c": 24.931}, "sites": [["Sr", "3a", 0, 0, 0], ["Sr", "3a", 0, 0, 0.1717], ["Rh", "3a", 0, 0, 0.4191], ["Si", "3a", 0, 0, 0.7525]], "relaxed_in": "r²SCAN+rVV10", "starting_structure": "a calculated one from the Alexandria database"}, "values": {"sites": {"Sr1": {"Vzz_1e21_V_per_m2": -3.46, "asymmetry": 0.0, "Vzz_axis": "along c", "isotope": "87Sr", "quadrupole_coupling_size_MHz": 25.5, "highest_NQR_line_MHz": 4.25}, "Sr2": {"Vzz_1e21_V_per_m2": -3.36, "asymmetry": 0.0, "Vzz_axis": "along c", "isotope": "87Sr", "quadrupole_coupling_size_MHz": 24.8, "highest_NQR_line_MHz": 4.13}, "Rh": {"Vzz_1e21_V_per_m2": 7.0, "asymmetry": 0.0}, "Si": {"Vzz_1e21_V_per_m2": 4.05, "asymmetry": 0.0}}}, "ground_state": {"method": "r²SCAN+rVV10", "program": "dft", "energy_above_hull_meV_per_atom": 54, "magnetic_order": "none"}, "notes_on_the_results": {"notes": ["At Rh and Si, a coarser mesh of k-points may change the gradient by up to a quarter, or by 0.04 × 10²¹ V/m² where it is small."]}, "run_times": {"this_property": ["r²SCAN+rVV10 single point with electric field gradients, 2 runs (4 atoms): 11 s (3,200 k-points) and 25 s (10,584 k-points) on 16 vCPUs (AMD EPYC)."]}}